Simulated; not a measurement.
{"formula": "CsNa2BS3", "space_group": "Pmmn", "property": "relaxed structure and formation energy", "method": {"name": "r²SCAN+rVV10", "program": "dft"}, "notes": ["A learned potential took the relaxation's first steps, and DFT finished it. No distortion of lower symmetry was looked for, except any that an order of spins or orbitals brings, so the crystal may be unstable against one.", "The hull is built from a list of measured and predicted phases of these elements, in the same method. Most of those were relaxed by a learned potential and then loosely by DFT, which in a few left the potential's cell as it was.", "A label such as S1 counts that element's sites, in the structure's order.", "Our list of phases has no other structure of this formula, so none was compared.", "The gap in r²SCAN+rVV10 is typically 20 to 30% too narrow, by our tests."], "structure": {"origin_choice": 2, "cell": {"a": 7.005, "b": 7.283, "c": 6.72}, "sites": [["Cs", "2a", 0.25, 0.25, 0.1111], ["Na", "4e", 0.25, 0.5265, 0.6278], ["B", "2b", 0.25, 0.75, 0.2258], ["S", "2b", 0.25, 0.75, 0.9564], ["S", "4f", 0.5259, 0.25, 0.6324]], "relaxed_in": "r²SCAN+rVV10", "before_relaxation": {"source": "a calculated one, made by putting other elements into a structure from the Materials Project or the Crystallography Open Database and relaxing it with the learned potential PET-OMat", "space_group": "Pmmn", "origin_choice": 2, "cell": {"a": 7.072, "b": 7.522, "c": 6.803}, "sites": [["Cs", "2a", 0.25, 0.25, 0.1029], ["Na", "4e", 0.25, 0.5275, 0.6307], ["B", "2b", 0.25, 0.75, 0.2302], ["S", "2b", 0.25, 0.75, 0.9626], ["S", "4f", 0.5271, 0.25, 0.6294]]}}, "values": {"formation_energy_eV_per_atom": -1.184, "energy_above_hull_meV_per_atom": 0, "cohesive_energy_eV_per_atom": 3.84, "band_gap_eV": 2.78, "gap_is_direct": false, "least_direct_gap_eV": 2.87, "density_g_per_cm3": 2.77, "volume_Å3_per_atom": 24.49, "magnetic_order": "none", "dimensions_of_bonding": 3, "is_polar": false, "nearest_neighbours_Å": {"B–S": 1.81, "Na–S": 2.74, "Cs–S": 3.53}, "neighbours": {"Cs": "8 S at 3.53 to 4.00 Å and 4 Na (2 at 3.82 and 2 at 4.01 Å) [4 more S at 4.32 Å]", "Na": "5 S (1 at 2.74, 2 at 2.79 and 2 at 2.86 Å) [distorted NaS₅ square pyramid]", "B": "3 S (1 at 1.81 and 2 at 1.84 Å)", "S1": "1 B at 1.81 Å, 2 Na at 2.74 Å and 4 Cs (2 at 3.53 and 2 at 3.79 Å)", "S2": "1 B at 1.84 Å, 4 Na (2 at 2.79 and 2 at 2.86 Å) and 2 Cs at 3.75 and 4.00 Å"}, "shortest_distances_of_other_pairs_Å": {"Na–B": 3.15, "Na–Na": 3.26, "Cs–B": 3.72}, "lowest_mixture_of_other_formulas": [{"formula": "Na3BS3", "space_group": "C2/c", "share_of_atoms": 0.667, "formation_energy_eV_per_atom": -1.129, "structure_is_from": "the Materials Project"}, {"formula": "Cs3BS3", "space_group": "P2_1/c", "share_of_atoms": 0.333, "formation_energy_eV_per_atom": -1.277, "structure_is_from": "the Materials Project"}], "energy_above_that_mixture_meV_per_atom": -6}, "notes_on_the_results": {"notes": ["Through its 5 S, Na shares a face with 1 Na, edges with 3 Na and 1 B, and corners with 4 Na (Na–S–Na 142°) and 3 B. Through its 3 S, B shares edges with 2 Na, and corners with 6 Na. That count leaves out Cs.", "The formation energy is relative to bcc Cs, bcc Na, α-rhombohedral B and orthorhombic S₈.", "No moments survive from a start with parallel spins.", "The band gap is indirect, from the zone-boundary point k = (0, 0, 0.5) to Γ. The least direct gap lies at the zone-boundary point k = (0, 0, 0.5). Here k is in the reciprocal axes of the conventional cell."], "on_the_method": {"known_error": "On compounds with a large volume per atom in our tests, it missed measured formation enthalpies by 0.06 eV per atom and volumes by 1.7% on average. Its competing phases and elements may have used any of our builds. Put on one zero, their energies agreed within 0.13 meV per atom in nine of ten, but about one magnetic run in fifty ended in another state."}}, "run_times": {"relaxation_and_ground_state": ["The learned potential PET-MAD, first guess at the structure, which DFT may not use (14 atoms): 11 s on 4 vCPUs (Intel Xeon).", "r²SCAN+rVV10 single point, 2 runs (14 atoms): 21 s (108 k-points) and 28 s (36 k-points, spin-polarised) on 4 vCPUs (Intel Xeon).", "r²SCAN+rVV10 relaxation (14 atoms, 36 k-points, 6 steps): 10 s on 16 vCPUs (Intel Xeon).", "r²SCAN+rVV10 single point with band energies, 2 runs (14 atoms, 36 k-points): 7 s (bands at 67 k-points) and 10 s (bands at 28 k-points) on 16 vCPUs (Intel Xeon).", "r²SCAN+rVV10 single point with band energies, 2 runs (14 atoms, 36 k-points): 13 s (bands at 21 k-points) and 14 s (bands at 6 k-points) on 4 vCPUs (Intel Xeon).", "Together these used 13 vCPU-minutes."]}}